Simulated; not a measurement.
{"material": "amorphous SiO₂/largely crystalline HfO₂ with an oxide layer of Al, at 3.6×10¹⁴ cations/cm²", "family": "thinner and thicker dipole layers between amorphous silica and largely crystalline hafnia", "design": {"dopant": "Al", "codopant": null, "share": 50, "cations": 4}, "added_cations_1e14_per_cm2": {"Al": 3.63}, "method": "Learned potentials made this structure. NEP89 quenched the two films, and PET-MAD relaxed them, and then, with every mass set to 25 u, melted the middle of the stack at 5000 K, held it at 3200 K for 4.5 ps, cooled it to 1400 K in 9 ps and then to 100 K, and relaxed it. r²SCAN at 500 eV (PAW, Γ point, dipole correction) then relaxed it for up to 12 steps, towards 0.12 eV/Å. Atoms tagged 0 stayed where the potentials put them, and those tagged 2 moved as one body. The undoped stacks' and crystalline oxides' values were calculated beforehand in the DFT code, with the same PAW files. A threshold shift is the vacuum step of a blank, which is the same stack with a layer of HfO₂, less this stack's. The blank's layer has as many cations as this one. What HSE06 adds to the blank is taken from a blank with eight. No cell was tested for whether bonds still join the silica to the hafnia.", "check_against_measurements": "At this dose the method failed its check. With La, Al and Y, mean shifts from the blank were 0.165 V off, where predicting no shift gives 0.166, though the three came out in the measured order. From the stack with no layer, which wasn't the check's zero, they were 0.05 V off. The measured values were interpolated or scaled from other doses, and the other elements and quantities are unchecked at this one. Measured with Al alone, in other stacks: +40 mV for each 10¹⁴/cm² (Suarez-Segovia et al., IEEE Electron Device Letters), and +0.12 V for 0.56 nm of its oxide (Zheng et al., IEEE Transactions on Electron Devices, 2022).", "limits": "There is no silicon channel, gate metal or fixed charge, and the layer was put at the interface by hand. The potentials have no explicit long-range electrostatics. PET-MAD's energies favour large dipoles more than r²SCAN's do, so it probably exaggerates differences between layers. The slab's free faces can set its gap. The melt's height is fixed by an assumed volume for each oxide, which the added thickness mostly repeats.", "note": "This is one small glass. Its step scatters from glass to glass by 0.6 to 1.2 V, depending on the layer, so only the mean of many is a prediction. A state's shares are as the DFT code divides it among the atoms, and another division would give other shares.", "zero_of_the_shifts": "The blank only adds HfO₂ to HfO₂, which should shift nothing, yet its vacuum step lies 0.21 ± 0.05 V from that of the stack with no layer, for an unknown cause. So the zero of these shifts is unsure by about that much, and those from the blank were mostly more negative than the measured ones.", "threshold_shift_of_all_cells_V": {"mean": 0.254, "standard_error": 0.081, "cells": 128, "mean_from_the_stack_with_no_layer": 0.468}, "r2SCAN": {"vacuum_step_hafnia_less_silica_eV": -2.554, "slab_gap_eV": 2.988, "highest_filled_state_shares": {"Si": 0.06, "O": 0.94, "Hf": 0.0, "Al": 0.0}, "lowest_empty_state_shares": {"Si": 0.0, "O": 0.39, "Hf": 0.61, "Al": 0.0}, "threshold_shift_V": 1.208, "largest_force_left_eV_per_angstrom": 0.068, "dopants": {"Al": {"effective_coordination_number": 3.88, "oxygen_bond_angstrom": 1.792, "share_of_its_oxygens_on_Si": 0.4, "share_of_its_oxygens_on_Hf": 0.67}}, "Si_O_Si_bridges": 39, "oxygens_on_one_Si": 17, "O_O_bonds": 0}, "structure_from_the_learned_potentials": {"cell_angstrom": [10.5, 10.5, 28.0], "elements": "Si O Si O O Si Si O Si O O O O Si O Si O O O O Si O Si O O Si Si Si O O O O Si O O Si O O O Si O O O Si O Si O O O O O O O Si Si O O O O O O O Si Si Si O Si O O Si O O Hf Hf Hf Hf Hf O O O Hf Hf O Hf Hf O O O O O O Hf O O O O O O Hf Hf O Hf O O O O O O Hf O O O Hf O Hf O Hf Hf O O O O O Hf O Hf O O O O O Hf Hf O Hf Hf O O O O O O O O O Al Al O O Al O O O Al", "tags": "1111001010010000000001011110000101010010101000101011001100011111111100112221222221112211211212121111121211121212221211212212121212211221211121221111111111", "positions_angstrom": [[7.264, 4.812, 9.323], [3.978, 5.684, 16.695], [7.843, 4.267, 17.303], [1.347, 2.941, 12.049], [0.617, 8.298, 5.985], [5.634, 7.336, 8.666], [5.646, 4.314, 11.833], [6.863, 6.361, 9.116], [1.426, 1.339, 11.871], [8.092, 10.269, 8.062], [0.619, 5.64, 6.121], [4.826, 7.703, 10.029], [3.835, 1.949, 5.495], [0.667, 4.243, 6.951], [4.625, 6.351, 7.84], [8.202, 0.136, 6.467], [4.425, 3.103, 7.737], [7.179, 9.641, 5.655], [0.771, 4.534, 8.55], [8.822, 2.155, 8.696], [4.677, 1.736, 8.575], [6.229, 4.038, 10.307], [8.435, 2.931, 7.329], [2.368, 8.915, 10.055], [6.821, 4.349, 12.956], [3.643, 5.725, 15.084], [4.33, 1.591, 11.576], [1.352, 7.004, 6.581], [7.817, 1.752, 6.344], [5.42, 7.312, 5.494], [9.778, 3.491, 6.629], [0.368, 0.652, 12.879], [3.579, 0.453, 6.138], [5.608, 0.629, 11.808], [2.006, 3.444, 6.518], [3.826, 6.777, 10.961], [9.753, 10.49, 5.987], [1.272, 7.04, 8.215], [3.159, 7.585, 12.212], [5.799, 8.831, 6.06], [2.981, 0.942, 12.198], [2.869, 7.014, 6.033], [4.645, 3.069, 12.166], [7.788, 0.97, 9.11], [6.238, 1.427, 8.899], [0.658, 9.84, 6.483], [8.688, 4.808, 10.051], [2.009, 0.063, 5.928], [0.262, 6.175, 10.574], [0.725, 9.852, 8.092], [7.963, 0.361, 10.566], [7.486, 9.506, 12.752], [3.978, 0.544, 7.716], [3.627, 3.347, 6.341], [2.107, 7.406, 13.433], [1.052, 0.823, 10.324], [5.976, 8.555, 7.653], [4.214, 4.76, 5.742], [7.401, 4.099, 7.852], [1.302, 6.042, 13.219], [1.132, 8.624, 13.803], [3.948, 1.767, 9.998], [9.373, 5.661, 11.247], [1.288, 5.894, 9.376], [7.215, 0.404, 12.015], [4.823, 5.7, 11.685], [1.46, 9.999, 9.515], [8.519, 6.964, 11.64], [4.566, 9.791, 5.577], [4.319, 6.324, 6.237], [7.885, 1.651, 12.763], [2.76, 5.905, 10.07], [6.794, 4.4, 20.974], [9.382, 2.647, 22.073], [4.131, 9.649, 22.066], [2.474, 4.254, 17.203], [9.384, 9.646, 22.07], [8.235, 0.9, 22.498], [5.385, 6.148, 20.49], [2.663, 6.149, 20.686], [1.548, 4.4, 20.977], [5.117, 6.188, 18.304], [6.992, 9.509, 17.03], [10.456, 2.435, 18.421], [9.381, 6.146, 22.072], [5.425, 4.403, 22.449], [9.728, 10.395, 16.237], [3.82, 2.652, 16.846], [0.175, 7.902, 22.439], [2.11, 0.871, 15.098], [6.51, 1.085, 18.538], [1.548, 7.9, 20.969], [9.272, 7.982, 17.938], [8.233, 4.4, 22.501], [9.97, 3.243, 14.634], [0.174, 4.395, 22.447], [8.896, 5.375, 17.793], [0.986, 4.382, 18.816], [0.025, 9.67, 18.191], [0.789, 4.15, 13.488], [1.31, 0.813, 18.739], [6.797, 7.895, 20.971], [1.59, 9.372, 16.829], [2.66, 2.652, 20.689], [3.988, 0.888, 18.804], [5.053, 5.562, 14.414], [7.582, 7.13, 14.388], [0.136, 2.642, 20.491], [2.72, 0.853, 16.963], [7.915, 6.146, 20.679], [6.483, 7.838, 18.909], [5.382, 2.658, 20.49], [6.798, 0.9, 20.971], [2.66, 9.65, 20.678], [7.965, 0.808, 16.915], [5.424, 0.901, 22.438], [4.986, 2.585, 18.458], [5.233, 9.751, 18.24], [8.234, 7.893, 22.498], [6.496, 6.612, 16.786], [7.91, 2.651, 20.684], [2.984, 7.903, 22.496], [9.283, 0.722, 18.606], [4.131, 2.651, 22.076], [1.239, 7.969, 18.88], [1.545, 0.899, 20.972], [7.424, 4.446, 15.739], [2.984, 0.898, 22.497], [3.956, 7.887, 18.166], [0.133, 9.651, 20.485], [5.425, 7.9, 22.442], [8.079, 3.114, 14.007], [0.616, 10.312, 14.628], [2.984, 4.403, 22.506], [4.133, 6.15, 22.075], [0.014, 6.281, 18.42], [5.384, 9.645, 20.483], [4.245, 10.129, 16.633], [6.557, 4.28, 18.397], [3.922, 4.402, 18.766], [0.14, 6.145, 20.492], [2.504, 4.525, 15.062], [0.174, 0.895, 22.445], [7.907, 9.647, 20.689], [7.356, 1.804, 15.41], [6.609, 5.925, 15.083], [7.819, 7.855, 12.889], [1.246, 2.639, 16.966], [1.493, 6.266, 17.077], [7.549, 7.892, 17.463], [8.648, 2.864, 17.522], [9.578, 4.66, 12.517], [2.986, 7.201, 14.849], [2.366, 7.844, 17.347]]}, "structure_after_r2SCAN": {"cell_angstrom": [10.5, 10.5, 28.0], "elements": "Si O Si O O Si Si O Si O O O O Si O Si O O O O Si O Si O O Si Si Si O O O O Si O O Si O O O Si O O O Si O Si O O O O O O O Si Si O O O O O O O Si Si Si O Si O O Si O O Hf Hf Hf Hf Hf O O O Hf Hf O Hf Hf O O O O O O Hf O O O O O O Hf Hf O Hf O O O O O O Hf O O O Hf O Hf O Hf Hf O O O O O Hf O Hf O O O O O Hf Hf O Hf Hf O O O O O O O O O Al Al O O Al O O O Al", "tags": "1111001010010000000001011110000101010010101000101011001100011111111100112221222221112211211212121111121211121212221211212212121212211221211121221111111111", "positions_angstrom": [[7.303, 4.824, 9.308], [3.998, 5.601, 16.419], [7.824, 4.264, 17.065], [1.467, 3.104, 11.873], [0.617, 8.298, 5.985], [5.634, 7.336, 8.666], [5.709, 4.352, 11.817], [6.863, 6.361, 9.116], [1.51, 1.495, 11.692], [8.092, 10.269, 8.062], [0.619, 5.64, 6.121], [4.782, 7.738, 10.004], [3.835, 1.949, 5.495], [0.667, 4.243, 6.951], [4.625, 6.351, 7.84], [8.202, 0.136, 6.467], [4.425, 3.103, 7.737], [7.179, 9.641, 5.655], [0.771, 4.534, 8.55], [8.822, 2.155, 8.696], [4.677, 1.736, 8.575], [6.37, 4.007, 10.358], [8.435, 2.931, 7.329], [2.074, 8.879, 10.274], [6.828, 4.614, 13.011], [3.631, 5.83, 14.855], [4.412, 1.614, 11.594], [1.352, 7.004, 6.581], [7.817, 1.752, 6.344], [5.42, 7.312, 5.494], [9.778, 3.491, 6.629], [0.343, 0.838, 12.602], [3.579, 0.453, 6.138], [5.646, 0.587, 11.839], [2.006, 3.444, 6.518], [3.817, 6.758, 10.912], [9.753, 10.49, 5.987], [1.272, 7.04, 8.215], [3.168, 7.477, 12.234], [5.799, 8.831, 6.06], [3.011, 1.031, 12.164], [2.869, 7.014, 6.033], [4.815, 3.057, 12.237], [7.788, 0.97, 9.11], [6.238, 1.427, 8.899], [0.658, 9.84, 6.483], [8.741, 4.897, 9.997], [2.009, 0.063, 5.928], [0.314, 6.177, 10.602], [0.725, 9.852, 8.092], [7.972, 0.289, 10.533], [7.702, 9.669, 12.843], [3.978, 0.544, 7.716], [3.627, 3.347, 6.341], [1.996, 7.496, 13.341], [1.205, 0.982, 10.142], [5.976, 8.555, 7.653], [4.214, 4.76, 5.742], [7.401, 4.099, 7.852], [1.092, 6.192, 13.254], [1.08, 8.772, 13.571], [4.022, 1.837, 10.03], [9.392, 5.721, 11.22], [1.289, 5.89, 9.359], [7.273, 0.473, 11.984], [4.825, 5.656, 11.544], [1.389, 10.009, 9.534], [8.58, 7.045, 11.646], [4.566, 9.791, 5.577], [4.319, 6.324, 6.237], [7.88, 1.866, 12.497], [2.764, 5.885, 10.032], [6.752, 4.372, 20.64], [9.339, 2.618, 21.739], [4.088, 9.621, 21.731], [2.472, 4.224, 16.932], [9.341, 9.618, 21.736], [8.192, 0.872, 22.164], [5.342, 6.119, 20.156], [2.621, 6.12, 20.351], [1.505, 4.371, 20.642], [5.115, 6.19, 17.984], [6.962, 9.48, 16.683], [10.438, 2.4, 18.104], [9.338, 6.117, 21.738], [5.383, 4.374, 22.115], [9.72, 10.426, 15.953], [3.822, 2.631, 16.516], [0.132, 7.873, 22.105], [2.081, 0.944, 14.81], [6.482, 1.05, 18.226], [1.505, 7.872, 20.635], [9.25, 7.962, 17.553], [8.191, 4.371, 22.166], [10.102, 3.21, 14.492], [0.132, 4.367, 22.112], [8.855, 5.376, 17.557], [0.961, 4.356, 18.506], [0.015, 9.623, 17.864], [0.848, 4.217, 13.358], [1.288, 0.783, 18.427], [6.754, 7.866, 20.636], [1.577, 9.378, 16.501], [2.618, 2.623, 20.355], [3.964, 0.857, 18.477], [5.002, 5.934, 14.127], [7.728, 7.201, 14.376], [0.094, 2.613, 20.156], [2.712, 0.83, 16.66], [7.873, 6.117, 20.345], [6.478, 7.822, 18.553], [5.339, 2.629, 20.155], [6.755, 0.871, 20.637], [2.618, 9.622, 20.343], [7.946, 0.779, 16.64], [5.381, 0.873, 22.104], [4.963, 2.554, 18.132], [5.21, 9.699, 17.884], [8.192, 7.864, 22.164], [6.458, 6.524, 16.477], [7.867, 2.623, 20.35], [2.942, 7.875, 22.162], [9.265, 0.682, 18.309], [4.089, 2.623, 21.741], [1.211, 7.944, 18.535], [1.502, 0.871, 20.637], [7.443, 4.43, 15.495], [2.942, 0.87, 22.162], [3.923, 7.863, 17.762], [0.09, 9.622, 20.151], [5.382, 7.872, 22.108], [8.216, 3.218, 13.825], [0.546, 10.474, 14.337], [2.941, 4.374, 22.172], [4.09, 6.122, 21.741], [0.01, 6.282, 18.085], [5.341, 9.617, 20.148], [4.241, 10.118, 16.283], [6.529, 4.251, 18.132], [3.872, 4.342, 18.482], [0.097, 6.116, 20.158], [2.565, 4.578, 14.728], [0.132, 0.866, 22.11], [7.864, 9.618, 20.354], [7.472, 1.813, 15.115], [6.655, 5.86, 14.669], [8.006, 7.999, 12.912], [1.26, 2.615, 16.685], [1.484, 6.194, 16.761], [7.53, 7.838, 17.028], [8.616, 2.856, 17.277], [9.539, 4.663, 12.468], [2.843, 7.313, 14.854], [2.39, 7.804, 16.78]]}, "run_times": ["melt and quench of 2 cells with the learned potential PET-MAD, 64 runs (154 atoms): 1,910 to 7,190 s each on 4 vCPUs (AMD EPYC, Intel Xeon).", "r²SCAN relaxation, 128 runs (154 atoms): 103 to 840 s each on 16 vCPUs (AMD EPYC, Intel Xeon).", "HSE06 single point, 4 runs (154 atoms): 361 to 595 s each on 16 vCPUs (AMD EPYC)."]}